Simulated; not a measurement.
{"formula": "CeWO4Cl", "space_group": "P2_1/c", "property": "a calculation that gave no result", "of": "a lanthanide's 4f levels, the gap with them, and whether a valence holds", "method": {"name": "r²SCAN+U on the 4f shell, starting from the crystal as relaxed in r²SCAN+U (U = 1 eV on Ce and 3 eV on W)", "program": "our DFT code", "settings": {"U": 5, "valence": 3}, "in_general": "The crystal is recalculated, unmoved, with U on the 4f electrons, their spins usually parallel, without spin–orbit coupling or multiplets. Gaps are mostly too narrow: at U = 5 eV, EuO gets 0.3 eV in its measured cell, against 0.9 measured (Steeneken, arXiv:1203.6771), and less if relaxed without U. Trivalent ions' 4f levels lie too low against anions' states (empty ones by 1.5–2.5 eV in four oxides), widening Ce³⁺'s gaps. Our DFT code or VASP gives the states and their weights on the 4f shell, and our own scripts steer the shell to its valence and read the levels from those weights."}, "notes": ["Its times may leave out other runs that it had begun."], "structure": {"cell": {"a": 19.69, "b": 5.961, "c": 7.734, "beta": 101.31}, "sites": [["Ce", "4e", 0.1049, 0.193, 0.1787], ["Ce", "4e", 0.3951, 0.6947, 0.574], ["W", "4e", 0.1776, 0.7486, 0.4875], ["W", "4e", 0.3225, 0.248, 0.8104], ["O", "4e", 0.1333, 0.0188, 0.4734], ["O", "4e", 0.1353, 0.0138, 0.91], ["O", "4e", 0.1701, 0.6854, 0.7148], ["O", "4e", 0.2321, 0.2482, 0.241], ["O", "4e", 0.2679, 0.7419, 0.0091], ["O", "4e", 0.3295, 0.1851, 0.0449], ["O", "4e", 0.3652, 0.5136, 0.2759], ["O", "4e", 0.3667, 0.5186, 0.8398], ["Cl", "4e", 0.0103, 0.734, 0.6311], ["Cl", "4e", 0.4896, 0.234, 0.1206]], "relaxed_in": "r²SCAN+U (U = 1 eV on Ce and 3 eV on W)", "starting_structure": "a measured one from the Crystallography Open Database"}, "notes_on_the_results": {"notes": ["The script that sets up and analyses its runs stopped with an error, which tells nothing about the crystal or the program."]}, "run_times": {"this_calculation": ["Our DFT code, r²SCAN+U ground state, after a search of 4f occupations in PBEsol+U, unfinished (56 atoms, 8 k-points, spin-polarised): 29 min on 32 vCPUs (Intel Xeon)."]}}